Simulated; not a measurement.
{"formula": "ScHf2Cu4Ge4", "space_group": "Immm", "property": "Bader charges", "method": {"name": "r²SCAN, with Bader's analysis of the density", "program": "our DFT code", "known_error": "In our tests on over 100 crystals, our DFT code's and VASP's mean charges of an element differed by 0.01 e in the median, and by about 0.3 e at most, in perchlorates, where our DFT code's match a calculation with all the electrons."}, "notes": ["Sites are numbered by element in the order of the structure's list, and are given only where an element's atoms differ by 0.05 e or more.", "A Bader charge is not an oxidation state: in a salt it's usually smaller, and in an alloy it also counts how the atoms share the space.", "Our own script averages the atoms' charges, and gives any maximum of the density on a bond between two like atoms of a non-metal or metalloid to those atoms.", "Electrons between the atoms, as in an electride, count as an atom's unless the density has a maximum there.", "The values leave out spin–orbit coupling."], "values": {"mean_charges_e": {"Sc": 1.54, "Hf": 1.58, "Cu": -0.26, "Ge": -0.91}, "charges_of_unlike_sites_e": {"Ge1": -1.15, "Ge2": -0.68}, "mean_basin_volumes_Å3": {"Sc": 11.5, "Hf": 14.4, "Cu": 13.3, "Ge": 19.3}}, "structure": {"cell": {"a": 3.969, "b": 6.525, "c": 13.187}, "sites": [["Sc", "2a", 0, 0, 0], ["Hf", "4j", 0.5, 0, 0.3761], ["Cu", "8l", 0, 0.3056, 0.3273], ["Ge", "4h", 0, 0.1985, 0.5], ["Ge", "4i", 0, 0, 0.2161]], "relaxed_in": "r²SCAN", "starting_structure": "a calculated one from the Open Quantum Materials Database"}, "ground_state": {"method": "r²SCAN", "program": "our DFT code", "energy_above_hull_meV_per_atom": 24, "magnetic_order": "none"}, "run_times": {"this_property": ["Our DFT code, r²SCAN single point with Bader charges (11 atoms, 540 k-points): 66 s on 4 vCPUs (Intel Xeon)."]}}